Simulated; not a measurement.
{"formula": "TeSe2", "space_group": "C2", "property": "large polarons", "method": {"name": "r²SCAN+rVV10, by Fröhlich's model and Feynman's solution of it, from the band masses, the Born charges and the vibrations at Γ, with the response to a field in r²SCAN", "program": "dft", "known_error": "In our tests on six simple semiconductors and halides, the electrons' coupling lay within 20% of the value that follows from measurements in five (listed by Devreese, arXiv:cond-mat/0004497) and was half of it in CuCl (whose measured phonon we took from memory), and holes, edges of d or f bands and compounds of Pb, Bi or Po weren't tested."}, "notes": ["Spin–orbit coupling is left out. Where an edge is made of the levels of Te or Se, other than s levels, it can change that carrier's mass severalfold, and the other values change with the mass.", "Masses are in electron masses, at the polar phonons' energy from each band edge, and α is the Fröhlich coupling. The model leaves out short-range forces, which can trap a carrier whatever its α.", "Here k is in the reciprocal vectors of the cell that is given.", "The remaining notes are on the crystal's structure and ground state.", "Without spin–orbit coupling, a narrow gap in r²SCAN+rVV10 of a compound of Sb, Te, Hg or Tl can be too wide as well as too narrow."], "caution": "Some of these results are doubtful; see the notes after them.", "values": {"electron_frohlich_coupling": 0.15, "electron_polaron_binding_meV": 2.4, "electron_polaron_mass_m_e": 0.15, "hole_frohlich_coupling": null, "hole_polaron_binding_meV": null, "hole_polaron_mass_m_e": null, "mean_longitudinal_polar_phonon_meV": 16}, "structure": {"cell": {"a": 7.6, "b": 4.257, "c": 5.345, "beta": 91.11}, "sites": [["Te", "2a", 0, 0, 0], ["Se", "4c", 0.1157, 0.6172, 0.6599]], "relaxed_in": "r²SCAN+rVV10", "starting_structure": "a calculated one from the Materials Project"}, "ground_state": {"method": "r²SCAN+rVV10", "program": "dft", "energy_above_hull_meV_per_atom": 0, "magnetic_order": "none"}, "notes_on_the_results": {"notes": ["ε∞ is 15.87 and ε₀ is 19.8, and 1/ε∞ − 1/ε₀, as a mean over directions, is 0.0130. The longitudinal polar modes that screen most lie between 14 and 17 meV.", "Electrons, at a point near k = (1, 0.33, −0.5): the conductivity mass is 0.14, and α uses ⟨√m⟩² = 0.15. Summed over the polar modes, α is 0.15, and with a mean phonon of 16 meV the length √(ħ/2mω) is 39.9 Å. The polaron is bound by 2.4 meV, and its mass is 0.15.", "Holes, at a point near k = (0.83, 0.37, 0.47): the conductivity mass is 0.30, and α uses ⟨√m⟩² = 0.40. Summed over the polar modes, α is 0.23, and with a mean phonon of 16 meV the length √(ħ/2mω) is 24.2 Å. The polaron is bound by 3.8 meV, and its mass is 0.32. With the band's anisotropy, the coupling is taken to add to the polaron's mass as α = 0.32 would in a round band. By direction and band, the masses run from about 0.13 to 1.3 or more, so one mass stands for them only roughly. None of these numbers for the holes counts as a value, since in r²SCAN+rVV10 another valley at a point near k = (1, 0.19, −0.5), or a flat stretch of the band, lies within 0.05 eV of their edge, and the model leaves that out.", "With so narrow a calculated gap, ε∞ and a light band's mass can be far off, and the polarons' values with them."]}, "run_times": {"this_property": ["r²SCAN+rVV10 finite-difference Γ-point phonons with their ground state (3 atoms, 240 k-points): 23 s on 16 vCPUs (AMD EPYC).", "r²SCAN DFPT permittivity and Born charges with their ground state (3 atoms, 240 k-points, further k-points of its own for the field's response): 3.6 min on 4 vCPUs (AMD EPYC 7R43).", "r²SCAN+rVV10 single point with band energies, 8 runs (3 atoms, 120 k-points): from 6 s (bands at 1 k-point) to 23 s (bands at 393 k-points) on 4 vCPUs (AMD EPYC), summing to 79 s.", "Together these used 26 vCPU-minutes."]}}